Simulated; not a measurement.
{"material": "amorphous Hf₅₂Ta₂₇Al₂₁ oxide", "family": "amorphous high-κ oxides", "design": {"base": "Hf", "second": "Ta", "second_percent": 27, "third": "Al", "third_percent": 21, "fourth": null, "fourth_percent": 0, "nitrogen": 0}, "nominal_atomic_percent": {"Al": 6.93, "Hf": 17.16, "O": 67.0, "Ta": 8.91}, "method": "One cell of this glass, which learned potentials quenched from the melt and DFT then relaxed. One cell's values scatter about the glass's. Springs kept the hot anions from pairing. So fast a quench leaves more disorder than a real glass has, and the composition may really crystallise or unmix. VASP then calculated the cells in r²SCAN+rVV10 at one k-point, without spin. A cell counts as relaxed if no force is over 0.15 eV/Å. A learned potential proposes how the ions follow a strain or a field, and directions in which it slides are pinned. That can leave one cell's modulus a fifth too high. The moduli are Voigt's averages, an upper bound. Neighbours are counted within 1.32 times the cation's usual distance to its three nearest anions, and their means are over the cations. The mean bond length averages each kind of bond's median. The formation energy is from the elements' crystals and molecules, whose runs had their own cutoff and k-meshes, with no correction. The electrons' responses are plain r²SCAN's. The spectrum is of independent electrons on a finer mesh, with the empty bands raised by HSE06's shift. Tauc's line is fitted where α is 30,000 to 200,000 per cm, and no gap is given where it ends well below the cells' lowest transitions. The index is at 633 nm, from ε∞ in a finite field, with that spectrum's dispersion.", "check_against_measurements": {"summary": "Against measurements on dense films and bulk glasses of oxides and oxynitrides, this method's mean error, and its root-mean-square error in a change, were: density 1% low and 5% (45 cases); Young's modulus 18% low and 21% (29 cases); index 1% high and 3% (34 cases); dielectric constant κ 3% low and 37% (76 cases); Tauc gap 13% low and 23% (31 cases, and 1 with no value). Over amorphous materials of all sorts, they were 1% high and 2% for 50 bond lengths, and 1% high and 13% for 53 coordination numbers. No formation energy or thermal conductivity was compared.", "properties": {"density": {"bar": "met", "least_change_taken_as_resolved": "12%"}, "Young's modulus": {"bar": "missed, with an error in a change of 21% (23% among films), against a bar of 11% and 64% for predicting no change", "least_change_taken_as_resolved": "26%"}, "refractive index": {"bar": "missed, with an error in a change of 4.1% among films, against a bar of 3.5% and 19% for predicting no change", "least_change_taken_as_resolved": "7%"}, "dielectric constant κ": {"bar": "missed, with an error in a change of 37% (45% among films), against a bar of 15% and 90% for predicting no change", "least_change_taken_as_resolved": "57%"}, "Tauc gap": {"bar": "missed, with an error in a change of 23%, against a bar of 9% and 39% for predicting no change", "least_change_taken_as_resolved": "26%"}, "mean bond length": {"bar": "missed, with an error in a change of 2.7% among films, against a bar of 2% and 22% for predicting no change", "least_change_taken_as_resolved": "4%"}, "mean coordination number": {"bar": "missed, with an error in a change of 13% (15% among films), against a bar of 10% and 69% for predicting no change", "least_change_taken_as_resolved": "17%"}}}, "atoms_in_the_cell": {"Al": 7, "Hf": 17, "O": 67, "Ta": 9}, "density_g_per_cm3": 7.969, "youngs_modulus_gpa": 131.944, "mean_coordination": 5.939, "mean_bond_length_angstrom": 2.03, "formation_energy_ev_per_atom": -3.396, "static_dielectric_constant": 18.019, "refractive_index": 2.045, "tauc_gap_ev": 5.019, "bulk_modulus_gpa": 98.077, "shear_modulus_gpa": 51.711, "electronic_dielectric_constant": 4.049, "hse06_gap_between_levels_at_gamma_ev": 4.841, "failures": [], "structure_from_the_learned_potential": {"cubic_cell_side_angstrom": 10.796, "positions_angstrom": {"Al": [[5.102, 6.244, 0.476], [0.955, 10.468, 2.55], [9.127, 3.533, 0.262], [3.354, 0.076, 1.049], [1.178, 1.856, 0.357], [6.909, 1.324, 8.499], [10.244, 8.795, 0.087]], "Hf": [[1.076, 0.198, 8.75], [5.211, 8.748, 4.544], [6.057, 1.342, 1.277], [8.937, 0.528, 0.433], [3.967, 3.625, 1.072], [0.9, 7.393, 8.576], [1.064, 3.162, 3.27], [8.493, 6.784, 5.186], [1.176, 4.156, 9.435], [4.848, 2.692, 3.915], [7.902, 3.53, 3.098], [9.045, 9.692, 3.552], [6.767, 0.661, 5.23], [9.271, 9.846, 7.081], [3.289, 5.738, 3.695], [2.087, 7.516, 0.86], [6.405, 8.95, 1.063]], "O": [[0.444, 4.852, 2.415], [9.602, 6.085, 6.823], [5.849, 3.384, 2.231], [1.192, 8.737, 10.233], [2.018, 3.434, 0.5], [4.239, 5.551, 1.84], [0.761, 2.135, 9.334], [3.119, 3.622, 3.091], [3.947, 1.616, 1.825], [5.028, 10.408, 0.69], [7.357, 5.235, 6.327], [8.231, 5.36, 3.689], [0.277, 9.226, 7.824], [5.838, 0.98, 3.33], [8.069, 8.531, 7.956], [0.969, 5.26, 7.802], [2.224, 0.534, 10.542], [10.044, 10.495, 9.799], [7.732, 0.535, 7.19], [9.823, 7.423, 9.619], [6.56, 7.308, 5.18], [5.207, 1.637, 8.089], [7.652, 5.8, 8.949], [7.274, 0.795, 10.121], [5.359, 7.197, 7.561], [4.117, 6.985, 5.085], [10.212, 2.171, 0.608], [2.263, 0.753, 7.269], [4.033, 7.624, 0.007], [5.34, 8.376, 2.621], [5.055, 4.568, 7.407], [9.724, 4.155, 9.466], [9.601, 3.41, 6.566], [10.716, 7.428, 1.319], [1.096, 2.205, 5.042], [2.856, 7.327, 8.491], [8.76, 7.754, 3.082], [0.117, 10.265, 4.028], [6.945, 2.763, 4.659], [7.918, 2.459, 1.173], [8.394, 8.843, 0.231], [4.937, 4.646, 4.696], [9.198, 8.719, 5.466], [4.589, 1.601, 5.565], [8.82, 0.648, 4.884], [5.101, 2.461, 10.573], [1.268, 1.419, 2.184], [10.242, 10.063, 1.583], [3.899, 9.845, 8.226], [1.319, 7.392, 6.382], [5.626, 10.06, 6.215], [10.415, 6.336, 4.365], [2.947, 3.444, 8.703], [4.765, 4.849, 10.245], [6.163, 8.71, 9.719], [1.796, 4.832, 4.831], [1.471, 6.014, 10.332], [7.072, 9.735, 4.252], [6.704, 6.909, 0.503], [10.448, 0.799, 7.102], [7.585, 10.594, 1.825], [3.422, 9.809, 5.063], [8.867, 4.884, 1.329], [9.768, 2.864, 3.716], [7.352, 3.109, 8.415], [2.223, 7.045, 2.754], [2.347, 9.636, 1.83]], "Ta": [[0.623, 5.831, 5.959], [8.493, 4.481, 7.851], [4.449, 8.205, 8.83], [9.855, 6.151, 2.438], [3.832, 0.095, 6.497], [10.155, 1.894, 5.591], [5.51, 5.866, 6.107], [7.878, 7.589, 9.542], [4.74, 3.357, 8.809]]}}, "structure_relaxed_by_dft": {"cubic_cell_side_angstrom": 10.727, "positions_angstrom": {"Al": [[5.041, 6.222, 0.4], [0.951, 10.457, 2.636], [9.053, 3.48, 0.261], [3.345, 0.065, 1.131], [1.18, 1.768, 0.335], [6.853, 1.25, 8.446], [10.219, 8.697, 0.083]], "Hf": [[1.265, 0.078, 8.692], [5.112, 8.737, 4.521], [6.036, 1.342, 1.281], [8.911, 0.466, 0.434], [3.933, 3.61, 1.015], [0.975, 7.244, 8.56], [1.08, 3.194, 3.151], [8.429, 6.81, 5.198], [1.15, 4.033, 9.375], [4.815, 2.76, 3.878], [7.853, 3.537, 3.1], [8.888, 9.735, 3.565], [6.665, 0.729, 5.257], [9.261, 9.707, 7.196], [3.254, 5.766, 3.659], [2.096, 7.376, 0.937], [6.377, 8.871, 1.056]], "O": [[0.509, 4.944, 2.364], [9.544, 5.966, 6.779], [5.798, 3.452, 2.178], [1.259, 8.611, 10.213], [1.968, 3.368, 0.522], [3.96, 5.638, 1.666], [0.8, 2.01, 9.264], [3.124, 3.672, 3.013], [3.946, 1.635, 1.829], [5.008, 10.331, 0.726], [7.29, 5.227, 6.298], [8.17, 5.38, 3.684], [0.382, 9.092, 7.804], [5.839, 1.043, 3.317], [8.004, 8.282, 7.821], [0.975, 5.153, 7.755], [2.283, 0.474, 10.501], [10.044, 10.356, 9.726], [7.713, 0.444, 7.166], [9.792, 7.338, 9.553], [6.5, 7.312, 5.14], [5.135, 1.497, 8.022], [7.653, 5.663, 8.905], [7.254, 0.749, 10.064], [5.335, 7.192, 7.54], [4.043, 7.007, 5.098], [10.156, 2.12, 0.594], [2.215, 0.931, 7.172], [4.036, 7.663, 10.715], [5.301, 8.275, 2.614], [4.949, 4.517, 7.288], [9.643, 4.013, 9.369], [9.506, 3.222, 6.469], [10.659, 7.395, 1.327], [1.19, 2.252, 4.916], [2.935, 7.131, 8.463], [8.686, 7.779, 3.099], [0.021, 10.617, 4.11], [6.841, 2.842, 4.662], [7.88, 2.411, 1.204], [8.365, 8.783, 0.212], [4.917, 4.726, 4.584], [9.172, 8.766, 5.457], [4.57, 1.66, 5.526], [8.598, 0.824, 4.68], [5.095, 2.412, 10.483], [1.301, 1.408, 2.143], [10.193, 9.989, 1.667], [3.492, 9.791, 8.207], [1.35, 7.297, 6.366], [5.504, 9.981, 6.281], [10.341, 6.344, 4.362], [2.961, 3.386, 8.695], [4.816, 4.794, 10.142], [6.144, 8.667, 9.616], [1.804, 4.811, 4.756], [1.474, 5.9, 10.29], [6.951, 9.716, 4.284], [6.663, 6.841, 0.478], [10.414, 0.681, 6.96], [7.546, 10.492, 1.848], [3.358, 9.876, 4.964], [8.82, 4.832, 1.339], [9.754, 2.92, 3.628], [7.192, 3.044, 8.301], [2.146, 7.136, 2.88], [2.327, 9.598, 1.937]], "Ta": [[0.632, 5.747, 5.92], [8.461, 4.345, 7.696], [4.385, 8.233, 8.778], [9.769, 6.138, 2.457], [3.762, 0.183, 6.457], [10.208, 1.694, 5.394], [5.449, 5.888, 6.076], [7.837, 7.444, 9.477], [4.763, 3.298, 8.714]]}}, "run_times": ["melt and quench on the learned potential PET-MAD-S 1.6 (with VASP's single points, to correct its pressure), 6 runs (100 to 103 atoms): 6,365 to 7,003 s each on 4 vCPUs (AMD EPYC).", "r²SCAN+rVV10 relaxation in VASP, 6 runs (100 to 103 atoms): 386 to 1,543 s each on 16 vCPUs (AMD EPYC, Intel Xeon).", "r²SCAN response to a field in VASP, 4 runs (100 to 103 atoms): 962 to 2,536 s each on 16 vCPUs (AMD EPYC, Intel Xeon).", "r²SCAN+rVV10 force constants in VASP, 4 runs (100 to 103 atoms): 822 to 907 s each on 16 vCPUs (AMD EPYC).", "r²SCAN+rVV10 elastic constants in VASP, 6 runs (100 to 103 atoms): 959 to 1,941 s each on 16 vCPUs (AMD EPYC, Intel Xeon).", "HSE06 levels in VASP, 4 runs (100 to 103 atoms): 135 to 316 s each on 16 vCPUs (AMD EPYC, Intel Xeon).", "r²SCAN optical spectrum in VASP, 4 runs (100 to 103 atoms): 510 to 762 s each on 16 vCPUs (AMD EPYC, Intel Xeon)."]}